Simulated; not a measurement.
{"formula": "Cs2RbVOF5", "space_group": "I4mm", "property": "orbital make-up of the electronic states", "method": {"name": "r²SCAN+U (U = 1 eV on V), with Löwdin's projections of the states", "program": "our DFT code", "known_error": "In our tests on eleven compounds of Cr to Ni, VASP's U, which acts on other orbitals than our DFT code's, gave the d states 1 to 9 points more of the valence edge, in one made the lowest empty state another band's, and moved the d states' centre up by up to 0.4 eV and the anion's p down by up to 0.6 in the five where those were compared, while another choice of orbitals often changes a share by 10 to 60% of itself."}, "notes": ["Our DFT code projects the states on free atoms' orbitals, made orthogonal by Löwdin's method, and our own script averages over energy, so counts and shares are approximate.", "A shell's centre is the mean energy of the middle 80% of its filled states, over all its element's atoms, and its marks are the means around their 10% and 90% points. Its count includes its share of the bonds, so a formally empty shell has one too.", "What a shell has below the lowest energy that is counted, as in the 2s bands of N, O and F, is left out, so its count can be short.", "Energies are from the valence-band top, and states are counted down to −12 eV, or −17 for Cs 5p and Rb 4p. A shell may have gaps between its marks, so its centre is a mean and needn't be a level. Weight in a distant band can pull a mark far out, and the centre too.", "The U lowers the filled states of the shell that it acts on and raises the empty ones, so these figures depend on its size.", "The shares of the highest filled and the lowest empty state are means over any states that are degenerate with them. Those within 0.3 eV can differ, since a flatter band nearby can outweigh that state.", "The rest of the states lies in shells that aren't named, such as most elements' outer s, or in no orbital, as between the atoms. Most metals' empty p shells aren't projected on, so their neighbours' counts and shares take in part of that weight.", "The empty d shell of Cs isn't projected on, so the other atoms' shares take in part of that weight.", "These states are calculated without spin–orbit coupling, which would split Cs 5p and Rb 4p.", "The remaining notes are on the crystal's structure and ground state.", "In our tests on five chlorides and bromides, the gap in r²SCAN with a U was up to 1.5 eV too narrow. We have tested no fluoride, whose gap may be several eV too narrow.", "r²SCAN+U can choose the wrong magnetic order, or give one to a crystal that really has none.", "A U can give moments to a compound with one d electron that really has none, as it does the metal SrVO₃, and VO₂, whose ions really pair."], "caution": "The crystal's structure or ground state is in some doubt; see the notes after the results.", "structure": {"cell": {"a": 6.515, "c": 9.13}, "sites": [["Cs", "4b", 0, 0.5, 0], ["Rb", "2a", 0, 0, 0.2497], ["V", "2a", 0, 0, 0.7626], ["O", "2a", 0, 0, 0.9427], ["F", "2a", 0, 0, 0.541], ["F", "8c", 0.2097, 0.2097, 0.7395]], "relaxed_in": "r²SCAN+U (U = 1 eV on V)", "starting_structure": "a calculated one from the Open Quantum Materials Database"}, "values": {"filled_shells": {"Cs 5p": {"electrons_per_atom": 6.0, "centre_eV": -7.64, "lower_mark_eV": -7.8, "upper_mark_eV": -7.0}, "Rb 4p": {"electrons_per_atom": 6.0, "centre_eV": -9.87, "lower_mark_eV": -9.9, "upper_mark_eV": -9.0}, "V 3d": {"electrons_per_atom": 2.9, "centre_eV": -3.34, "lower_mark_eV": -5.2, "upper_mark_eV": 0.0}, "O 2p": {"electrons_per_atom": 4.8, "centre_eV": -2.96, "lower_mark_eV": -4.6, "upper_mark_eV": -2.4}, "F 2p": {"electrons_per_atom": 5.7, "centre_eV": -4.01, "lower_mark_eV": -5.1, "upper_mark_eV": -2.9}}, "shares_within_0.3_eV_of_the_valence_band_top_percent": {"V 3d": 78, "F 2p": 20, "the rest": 2}, "shares_within_0.3_eV_of_the_conduction_band_bottom_percent": {"V 3d": 71, "O 2p": 19, "F 2p": 5, "the rest": 5}, "shares_of_the_highest_filled_state_percent": {"V 3d": 78, "F 2p": 21, "the rest": 2}, "shares_of_the_lowest_empty_state_percent": {"V 3d": 70, "O 2p": 17, "F 2p": 4, "the rest": 8}, "other_spins_edge_below_the_valence_band_top_eV": 2.44, "other_spins_edge_above_the_conduction_band_bottom_eV": 0.77, "top_and_bottom_have_opposite_spins": false}, "ground_state": {"method": "r²SCAN+U", "program": "our DFT code", "energy_above_hull_meV_per_atom": 0, "magnetic_order": "ferromagnetic", "kind_of_order_is_decided_in_this_method": false}, "notes_on_the_results": {"notes": ["The highest energy at which Cs 5p holds most of the states is −7.36 eV, and the next band begins 1.85 eV above that. The highest energy at which Rb 4p holds most of the states is −9.76 eV, and the next band begins 1.70 eV above that.", "The remaining notes are on the crystal's structure and ground state.", "The magnetic order is undecided, since the lowest states are too close to rank with confidence.", "The gap depends on the order: in r²SCAN+U and on the same k-points, another state, with opposed spins and no net moment, has a gap that is 0.08 eV wider.", "The electrons with a U may settle in several states, and this is the lowest that a search found in this cell."]}, "run_times": {"this_property": ["Our DFT code, r²SCAN+U single point with density of states (10 atoms, 6×6×6 k-mesh, 12×12×12 k-mesh for the density of states, spin-polarised): 42 s on 16 vCPUs (AMD EPYC)."]}}